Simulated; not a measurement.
{"formula": "TlHgInCl4", "space_group": "C2/m", "property": "Bader charges", "method": {"name": "r²SCAN+rVV10, with Bader's analysis of the density", "program": "our DFT code", "known_error": "In our tests on over 100 crystals, our DFT code's and VASP's mean charges of an element differed by 0.01 e in the median, and by about 0.3 e at most, in perchlorates, where our DFT code's match a calculation with all the electrons."}, "notes": ["A Bader charge is not an oxidation state: in a salt it's usually smaller, and in an alloy it also counts how the atoms share the space.", "Our own script averages the atoms' charges, and gives any maximum of the density on a bond between two like atoms of a non-metal or metalloid to those atoms.", "The values leave out spin–orbit coupling.", "The remaining notes are on the crystal's structure and ground state.", "Without spin–orbit coupling, the gap in r²SCAN+rVV10 of a halide of Tl or Pb is typically about 10% too narrow."], "structure": {"cell": {"a": 14.739, "b": 9.457, "c": 8.453, "beta": 117.49}, "sites": [["Tl", "4i", 0.2037, 0, 0.2999], ["Hg", "4i", 0.4388, 0, 0.6189], ["In", "4i", 0.1825, 0, 0.7832], ["Cl", "4i", 0.043, 0, 0.8494], ["Cl", "4i", 0.3307, 0, 0.0637], ["Cl", "8j", 0.1745, 0.1967, 0.6023]], "relaxed_in": "r²SCAN+rVV10", "starting_structure": "a calculated one from the Alexandria database"}, "values": {"mean_charges_e": {"Tl": 0.77, "Hg": 0.07, "In": 1.66, "Cl": -0.62}, "mean_basin_volumes_Å3": {"Tl": 31.6, "Hg": 41.2, "In": 17.5, "Cl": 34.8}}, "ground_state": {"method": "r²SCAN+rVV10", "program": "our DFT code", "energy_above_hull_meV_per_atom": 144, "magnetic_order": "none"}, "notes_on_the_results": {"notes": ["The basins leave out 12% of the cell, where the density is under 0.001 electrons per bohr³."]}, "run_times": {"this_property": ["Our DFT code, r²SCAN+rVV10 single point with Bader charges (14 atoms, 80 k-points): 18 s on 16 vCPUs (Intel Xeon)."]}}